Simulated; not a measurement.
{"formula": "BaSeO3", "space_group": "Pnma", "property": "electric field gradients and quadrupole couplings", "method": {"name": "r²SCAN", "program": "dft", "known_error": "In our tests on 74 crystals, 83 quadrupole couplings of various elements lay typically 10% from the measured ones, and within 25% four times in five, though small ones can be far off."}, "notes": ["The gradients are for atoms at rest. Vzz is the tensor's principal value of largest size. A coupling is the size of eQVzz/h, for the isotope's tabulated quadrupole moment Q (Stone, IAEA, INDC(NDS)-0833, 2021). A site's number counts its element's sites in the structure's order.", "The remaining notes are on the crystal's structure and ground state.", "The gap in r²SCAN is typically 20 to 30% too narrow, by our tests."], "structure": {"cell": {"a": 13.129, "b": 5.657, "c": 4.711}, "sites": [["Ba", "4c", 0.1461, 0.25, 0.0324], ["Se", "4c", 0.419, 0.25, 0.9977], ["O", "4c", 0.4408, 0.25, 0.6417], ["O", "8d", 0.1616, 0.5169, 0.5361]], "relaxed_in": "r²SCAN", "starting_structure": "a calculated one from the Alexandria database"}, "values": {"sites": {"Ba": {"Vzz_1e21_V_per_m2": -6.57, "asymmetry": 0.08, "isotope": "137Ba", "quadrupole_coupling_size_MHz": 37.5, "highest_NQR_line_MHz": 18.8}, "Se": {"Vzz_1e21_V_per_m2": -34.5, "asymmetry": 0.03}, "O1": {"Vzz_1e21_V_per_m2": 13.3, "asymmetry": 0.18, "Vzz_axis": "towards a neighbouring Se", "isotope": "17O", "quadrupole_coupling_size_MHz": 8.25, "highest_NQR_line_MHz": 2.46}, "O2": {"Vzz_1e21_V_per_m2": 13.5, "asymmetry": 0.07, "Vzz_axis": "towards a neighbouring Se", "isotope": "17O", "quadrupole_coupling_size_MHz": 8.34, "highest_NQR_line_MHz": 2.5}}}, "ground_state": {"method": "r²SCAN", "program": "dft", "energy_above_hull_meV_per_atom": 0, "magnetic_order": "none"}, "notes_on_the_results": {"notes": ["By Löwdin's projections, O1's p orbital along the axis of Vzz holds 1.40 electrons, and the two across it 1.78 each on average; O2's p orbital along the axis of Vzz holds 1.40 electrons, and the two across it 1.78 each on average. These counts move charge from anions to cations, so they compare only between sites with like neighbours, and to about 0.03 electron. In our tests such counts followed large changes of a gradient, but not always those of about 10%."]}, "run_times": {"this_property": ["r²SCAN single point with electric field gradients (20 atoms, 120 k-points): 25 s on 4 vCPUs (AMD EPYC).", "r²SCAN single point (20 atoms, 120 k-points): 35 s on 4 vCPUs (AMD EPYC).", "Together these used 4.0 vCPU-minutes."]}}